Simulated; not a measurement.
{"formula": "K2AlH4F", "space_group": "P4/mmm", "property": "relaxed structure and formation energy", "method": {"name": "r²SCAN", "program": "dft", "known_error": "On compounds other than oxides and halides in our tests, it missed measured formation enthalpies by 0.06 eV per atom and volumes by 1.6% on average. Its competing phases and elements may have used any of our builds. Put on one zero, their energies agreed within 0.13 meV per atom in nine of ten, but about one magnetic run in fifty ended in another state."}, "notes": ["A learned potential took the relaxation's first steps, and DFT finished it. No distortion of lower symmetry was looked for, except any that an order of spins or orbitals brings, so the crystal may be unstable against one.", "The hull is built from a list of measured and predicted phases of these elements, in the same method. Most of those were relaxed by a learned potential and then loosely by DFT, which in a few left the potential's cell as it was.", "The formation energy leaves out zero-point energy, which matters with so much hydrogen.", "The formation energy is relative to bcc K, fcc Al, H₂ molecules and F₂ molecules.", "Our list of phases has no other structure of this formula, so none was compared.", "The gap in r²SCAN is typically 20 to 30% too narrow, by our tests."], "values": {"formation_energy_eV_per_atom": -0.924, "energy_above_hull_meV_per_atom": 38, "cohesive_energy_eV_per_atom": 2.86, "band_gap_eV": 2.51, "gap_is_direct": false, "least_direct_gap_eV": 3.11, "density_g_per_cm3": 1.67, "volume_Å3_per_atom": 15.91, "magnetic_order": "none", "dimensions_of_bonding": 3, "is_polar": false, "nearest_neighbours_Å": {"Al–H": 1.73, "Al–F": 1.89, "K–H": 2.81}, "neighbours": {"K": "8 H at 2.81 Å and 2 F at 2.90 Å (F–K–F 180°)", "Al": "4 H at 1.73 Å and 2 F at 1.89 Å (F–Al–F 180°) [AlH₄F₂ octahedron]", "H": "1 Al at 1.73 Å and 4 K at 2.81 Å", "F": "2 Al at 1.89 Å (180° apart) and 4 K at 2.90 Å"}, "shortest_distances_of_other_pairs_Å": {"K–Al": 3.46, "K–K": 3.79, "Al–Al": 3.79}, "lowest_mixture_of_other_formulas": [{"formula": "K2AlH5", "space_group": "P4/mmm", "share_of_atoms": 0.667, "formation_energy_eV_per_atom": -0.317, "structure_is_by_analogy": true}, {"formula": "K3AlF6", "space_group": "I4/m", "share_of_atoms": 0.208, "formation_energy_eV_per_atom": -3.439, "structure_is_from": "the Materials Project"}, {"formula": "KAlH4", "space_group": "Pnma", "share_of_atoms": 0.125, "formation_energy_eV_per_atom": -0.274, "structure_is_from": "the Materials Project"}], "energy_above_that_mixture_meV_per_atom": 38}, "structure": {"cell": {"a": 5.795, "c": 3.79}, "sites": [["K", "2e", 0, 0.5, 0.5], ["Al", "1a", 0, 0, 0], ["H", "4j", 0.211, 0.211, 0], ["F", "1b", 0, 0, 0.5]], "relaxed_in": "r²SCAN", "before_relaxation": {"source": "a calculated one, made by putting other elements into a structure from the Materials Project or the Crystallography Open Database and relaxing it with the learned potential PET-OMat", "space_group": "P4/mmm", "cell": {"a": 5.887, "c": 3.833}, "sites": [["K", "2e", 0, 0.5, 0.5], ["Al", "1a", 0, 0, 0], ["H", "4j", 0.2093, 0.2093, 0], ["F", "1b", 0, 0, 0.5]]}}, "notes_on_the_results": {"notes": ["Through its 4 H and 2 F, Al shares corners with 2 Al (Al–F–Al 180°). That count leaves out K.", "No moments survive from a start with parallel spins.", "The band gap is indirect, from Z to Γ. The least direct gap lies at Γ."]}, "run_times": {"relaxation_and_ground_state": ["The learned potential PET-MAD, first guess at the structure, which DFT may not use (8 atoms): 13 s on 4 vCPUs (AMD EPYC).", "r²SCAN single point, 2 runs (8 atoms): 4 s (300 k-points) and 6 s (72 k-points, spin-polarised) on 4 vCPUs.", "r²SCAN relaxation (8 atoms, 72 k-points, 4 steps): 5 s on 4 vCPUs (AMD EPYC 9R45).", "r²SCAN single point with band energies, 2 runs (8 atoms, 72 k-points): 4 s (bands at 6 k-points) and 7 s (bands at 72 k-points) on 4 vCPUs (Intel Xeon).", "Together these used 2.6 vCPU-minutes."]}}